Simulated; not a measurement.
{"formula": "Y5ScZn4", "space_group": "Pmmm", "property": "Bader charges", "method": {"name": "r²SCAN, with Bader's analysis of the density", "program": "our DFT code", "known_error": "In our tests on over 100 crystals, our DFT code's and VASP's mean charges of an element differed by 0.01 e in the median, and by about 0.3 e at most, in perchlorates, where our DFT code's match a calculation with all the electrons."}, "notes": ["Sites are numbered by element in the order of the structure's list, and are given only where an element's atoms differ by 0.05 e or more.", "A Bader charge is not an oxidation state: in a salt it's usually smaller, and in an alloy it also counts how the atoms share the space.", "Our own script averages the atoms' charges, and gives any maximum of the density on a bond between two like atoms of a non-metal or metalloid to those atoms.", "Electrons between the atoms, as in an electride, count as an atom's unless the density has a maximum there.", "The remaining notes are on the crystal's structure and ground state.", "r²SCAN can give a metal moments that are too large, or that the real one lacks, and can choose the wrong order."], "values": {"mean_charges_e": {"Y": 1.3, "Sc": -0.19, "Zn": -1.54}, "charges_of_unlike_sites_e": {"Y1": 1.49, "Y2": 1.48, "Y3": 1.49, "Y4": 1.48, "Y5": 1.03, "Y6": 1.48, "Y7": 1.05, "Y8": 1.47, "Y9": 1.02, "Sc1": -0.16, "Sc2": -0.22, "Zn1": -1.5, "Zn2": -1.57, "Zn3": -1.6, "Zn4": -1.5}, "mean_basin_volumes_Å3": {"Y": 19.4, "Sc": 29.7, "Zn": 28.2}, "electrons_outside_the_atoms_per_formula_unit": 0.14}, "structure": {"cell": {"a": 3.545, "b": 14.253, "c": 19.062}, "sites": [["Y", "1a", 0, 0, 0], ["Y", "1e", 0, 0.5, 0], ["Y", "2m", 0, 0.25, 0], ["Y", "2q", 0, 0, 0.1873], ["Y", "2q", 0, 0, 0.3728], ["Y", "2r", 0, 0.5, 0.1875], ["Y", "2r", 0, 0.5, 0.3733], ["Y", "4u", 0, 0.2503, 0.187], ["Y", "4u", 0, 0.2497, 0.3754], ["Sc", "2p", 0.5, 0.1171, 0.5], ["Sc", "2p", 0.5, 0.3799, 0.5], ["Zn", "4v", 0.5, 0.1252, 0.0946], ["Zn", "4v", 0.5, 0.1262, 0.281], ["Zn", "4v", 0.5, 0.374, 0.2823], ["Zn", "4v", 0.5, 0.375, 0.0941]], "relaxed_in": "r²SCAN", "starting_structure": "a calculated one from the Alexandria database"}, "ground_state": {"method": "r²SCAN", "program": "our DFT code", "energy_above_hull_meV_per_atom": 29, "magnetic_order": "ferrimagnetic"}, "notes_on_the_results": {"notes": ["The density has maxima away from the nuclei, whose 0.14 electrons per formula unit belong to no atom.", "The remaining notes are on the crystal's structure and ground state.", "The crystal's relaxation began in space group P4/mmm with 10 atoms in the primitive cell, and didn't keep that symmetry.", "Against the structure on which the magnetic orders were first compared, the lowest one's relaxation shifts atoms by up to 0.11 Å."]}, "run_times": {"this_property": ["Our DFT code, r²SCAN single point with Bader charges (40 atoms, 128 k-points, spin-polarised): 9.6 min on 16 vCPUs (AMD EPYC)."]}}